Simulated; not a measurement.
{"formula": "Ti4NbC3N2", "space_group": "R-3m", "property": "plasma frequency and Fermi velocity", "method": {"name": "r²SCAN", "program": "The DFT code and BoltzTraP2 26.3.1", "known_error": "In our tests on 28 metals, its plasma frequencies missed the measured ones by 13% in the median and were mostly too high, most of all in the magnets Fe and FeSn, at 1.7 and 2.6 times the measured."}, "notes": ["BoltzTraP2 interpolated the bands from 1633 irreducible k-points. The sums over the Fermi surface are at 300 K, without spin–orbit coupling. The plasma frequency is Drude's, unscreened. All electrons are taken to have one mean free path λ, which isn't calculated. Correlations that make electrons heavier are left out."], "structure": {"cell": {"a": 3.056, "c": 37.485}, "sites": [["Ti", "6c", 0, 0, 0.199], ["Ti", "6c", 0, 0, 0.4008], ["Nb", "3a", 0, 0, 0], ["C", "3b", 0, 0, 0.5], ["C", "6c", 0, 0, 0.2976], ["N", "6c", 0, 0, 0.1008]], "relaxed_in": "r²SCAN", "starting_structure": "a calculated one, made by putting other elements into a structure from the Materials Project or the Crystallography Open Database and relaxing it with the learned potential PET-OMat"}, "values": {"plasma_frequency_eV": 5.14, "rms_fermi_velocity_1e5_m_per_s": 6.0, "resistivity_times_mean_free_path_1e-16_ohm_m2": 11.9, "lowest_plasma_frequency_eV": 3.89, "highest_plasma_frequency_eV": 5.67, "resistivity_times_mean_free_path_along_best_axis_1e-16_ohm_m2": 10.1, "resistivity_times_mean_free_path_along_worst_axis_1e-16_ohm_m2": 18.8}, "ground_state": {"method": "r²SCAN", "program": "dft", "energy_above_hull_meV_per_atom": 10, "magnetic_order": "none"}, "notes_on_the_results": {"notes": ["The plasma frequency is 5.67 eV in the ab plane and 3.89 along c, with a root mean square of 5.14. On their own k-mesh, these sums have 0.28 states per eV and atom at the Fermi level.", "The resistivity times λ is 10.1 × 10⁻¹⁶ Ω m² in the ab plane and 18.8 along c, with a harmonic mean of 11.9."]}, "run_times": {"this_property": ["r²SCAN single point with band energies (10 atoms, 578 k-points, bands at 72 k-points): 14 s on 4 vCPUs (AMD EPYC).", "r²SCAN single point with band energies, 6 runs (10 atoms, 578 k-points): from 9 s (bands at 228 k-points) to 26 s (bands at 1,633 k-points) on 16 vCPUs (AMD EPYC), summing to 76 s.", "BoltzTraP2, band interpolation and Boltzmann transport, 4 runs (10 atoms, 7 bands): from 7 s (72 irreducible k-points) to 19 s (1,633 irreducible k-points) on 4 vCPUs (Intel Xeon), summing to 42 s.", "Together these used 24 vCPU-minutes."]}}